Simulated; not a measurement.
{"formula": "BaTi2As2", "space_group": "I4/mmm", "property": "electric field gradients and quadrupole couplings", "method": {"name": "r²SCAN", "program": "dft", "known_error": "In our tests on 74 crystals, none a known magnet or with a U, 83 quadrupole couplings lay typically 10% from the measured ones, but small ones can be far off, and in four salts with nearly degenerate d orbitals Fe's Mössbauer splittings were mostly 1.6 to 3 times too large."}, "notes": ["The gradients are for atoms at rest. Vzz is the tensor's principal value of largest size. A coupling is the size of eQVzz/h, for the isotope's tabulated quadrupole moment Q (Stone, IAEA, INDC(NDS)-0833, 2021).", "The gradients are those of the magnetic state, whose order, uneven filling of the orbitals or slight distortion can give a site a gradient or an asymmetry that the structure's symmetry forbids. Where it makes a site's atoms differ, the largest is given. An NQR line leaves out the hyperfine field of that order, which would split it."], "caution": "Some of these results are doubtful; see the notes after them.", "values": {"sites": {"Ba": {"Vzz_1e21_V_per_m2": -9.87, "asymmetry": 0.01, "isotope": "137Ba", "quadrupole_coupling_size_MHz": 56.3, "highest_NQR_line_MHz": 28.2}, "Ti": {"Vzz_1e21_V_per_m2": 4.49, "asymmetry": 0.03, "isotope": "49Ti", "quadrupole_coupling_size_MHz": 26.8, "highest_NQR_line_MHz": 5.74}, "As": {"Vzz_1e21_V_per_m2": 3.61, "asymmetry": 0.05, "Vzz_axis": "along c", "isotope": "75As", "quadrupole_coupling_size_MHz": 27.2, "highest_NQR_line_MHz": 13.6}}}, "structure": {"cell": {"a": 4.146, "c": 13.749}, "sites": [["Ba", "2a", 0, 0, 0], ["Ti", "4d", 0, 0.5, 0.25], ["As", "4e", 0, 0, 0.3611]], "relaxed_in": "r²SCAN", "starting_structure": "a calculated one from the Alexandria database"}, "ground_state": {"method": "r²SCAN", "program": "dft", "energy_above_hull_meV_per_atom": 80, "magnetic_order": "antiferromagnetic", "kind_of_order_is_decided_in_this_method": false}, "notes_on_the_results": {"notes": ["By Löwdin's projections, As's p orbital along the axis of Vzz holds 1.31 electrons, and the two across it 1.35 each on average. These counts move charge from anions to cations, so they compare only between sites with like neighbours, and to about 0.03 electron. In our tests an imbalance of under 0.2 electron followed the gradient poorly.", "At Ba and Ti, a coarser mesh of k-points may change the gradient by up to a quarter, or by 0.04 × 10²¹ V/m² where it is small.", "The remaining notes are on the crystal's structure and ground state.", "The magnetic order is undecided, since the lowest states are too close to rank with confidence. Only some starts reach its moments, and DFT often gives such a metal moments that the real one lacks, so this one's may not be real."]}, "run_times": {"this_property": ["r²SCAN single point with electric field gradients, 2 runs (10 atoms, spin-polarised): 80 s (864 k-points) and 2.5 min (1,600 k-points) on 16 vCPUs (AMD EPYC).", "r²SCAN single point (10 atoms, 400 k-points, spin-polarised): 61 s on 16 vCPUs (AMD EPYC).", "Together these used 78 vCPU-minutes."]}}